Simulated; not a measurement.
{"formula": "Ca5Ag3", "space_group": "I4/mcm", "property": "phonon spectrum", "method": {"name": "harmonic phonons by finite displacements in r²SCAN", "program": "Our DFT code for the forces and phonopy 4.13 for the interpolation, with our own scripts for the force constants and sums", "known_error": "In our tests of r²SCAN, 11 of 136 crystals with a measured structure had an imaginary mode, and in 7 crystals whose lowest mode was at 20i to 73i cm⁻¹, VASP's lay within 9 cm⁻¹ of it."}, "notes": ["The force constants are from frozen waves at 4 distinct wavevectors, on a superlattice that is at least 15 Å across. The softest waves were calculated again with more k-points.", "The electrons are smeared by 0.15 eV, which weakens any anomaly that comes from the Fermi surface.", "The zone's boundary is listed only where a wave doubles the cell.", "In a metal an imaginary mode can depend on the functional: in our test on a compound without moments, one of about 70i cm⁻¹ in r²SCAN was a real 75 in PBEsol.", "The k-points can move a metal's low modes far: in our tests a denser mesh raised one by half in one metal, and made a large imaginary one real in another.", "The dispersion's lines are in the reciprocal axes of the conventional cell, and run from Γ up to the wave that doubles the primitive cell. A point with * is interpolated, which is least sure for the lowest branches, and can make a real mode imaginary.", "A negative frequency is an imaginary one.", "Wavevectors q are in the reciprocal axes of the conventional cell."], "caution": "Some of these results are doubtful; see the notes after them.", "values": {"has_imaginary_modes": true, "most_imaginary_frequency_cm-1": -13, "most_imaginary_at": "q = (0, 0, 1)", "highest_frequency_cm-1": 192, "optical_frequencies_at_gamma_cm-1": [47, 50, 57, 61, 61, 63, 63, 65, 67, 67, 71, 71, 78, 85, 97, 105, 105, 108, 110, 111, 111, 112, 112, 117, 119, 119, 121, 124, 130, 131, 132, 132, 149, 149, 158, 158, 165, 165, 170, 179, 179, 179, 179, 188, 188], "frequencies_at_zone_boundary_cm-1": {"q = (0, 0, 1)": [-13, 37, 37, 47, 52, 52, 57, 61, 61, 65, 67, 69, 69, 71, 71, 77, 85, 100, 100, 100, 102, 104, 104, 105, 114, 114, 115, 118, 118, 121, 125, 138, 141, 143, 143, 145, 146, 147, 147, 159, 160, 166, 176, 176, 188, 188, 189, 189], "q = (1/2, 0, 1/2)": [38, 38, 41, 41, 47, 47, 63, 63, 63, 63, 67, 67, 69, 69, 76, 76, 86, 86, 96, 96, 106, 106, 111, 111, 117, 117, 120, 120, 123, 123, 134, 134, 134, 134, 140, 140, 145, 145, 162, 162, 166, 166, 174, 174, 187, 187, 188, 188], "q = (1/2, 1/2, 0)": [38, 41, 44, 48, 52, 55, 55, 57, 59, 61, 63, 64, 70, 71, 71, 78, 84, 84, 89, 104, 105, 108, 108, 111, 117, 121, 122, 124, 124, 126, 127, 127, 131, 132, 138, 145, 148, 153, 155, 164, 170, 171, 171, 174, 184, 185, 185, 192]}, "dispersion_cm-1": {"(ζ, 0, 0)": {"ζ = 0": [0, 0, 0, 47, 50, 57, 61, 61, 63, 63, 65, 67, 67, 71, 71, 78, 85, 97, 105, 105, 108, 110, 111, 111, 112, 112, 117, 119, 119, 121, 124, 130, 131, 132, 132, 149, 149, 158, 158, 165, 165, 170, 179, 179, 179, 179, 188, 188], "ζ = 1/2*": [37, 39, 40, 42, 43, 54, 59, 59, 63, 66, 67, 68, 69, 70, 76, 76, 85, 87, 96, 98, 104, 106, 109, 110, 116, 117, 120, 122, 124, 128, 131, 131, 133, 136, 137, 141, 146, 148, 158, 164, 165, 171, 172, 174, 182, 187, 188, 190], "ζ = 1": [-13, 37, 37, 47, 52, 52, 57, 61, 61, 65, 67, 69, 69, 71, 71, 77, 85, 100, 100, 100, 102, 104, 104, 105, 114, 114, 115, 118, 118, 121, 125, 138, 141, 143, 143, 145, 146, 147, 147, 159, 160, 166, 176, 176, 188, 188, 189, 189]}, "(ζ, ζ, 0)": {"ζ = 0": [0, 0, 0, 47, 50, 57, 61, 61, 63, 63, 65, 67, 67, 71, 71, 78, 85, 97, 105, 105, 108, 110, 111, 111, 112, 112, 117, 119, 119, 121, 124, 130, 131, 132, 132, 149, 149, 158, 158, 165, 165, 170, 179, 179, 179, 179, 188, 188], "ζ = 1/4*": [27, 31, 45, 46, 48, 51, 54, 60, 62, 63, 66, 67, 69, 70, 74, 78, 82, 91, 94, 102, 104, 109, 112, 113, 116, 116, 121, 122, 122, 125, 125, 127, 131, 134, 139, 142, 148, 156, 157, 162, 170, 172, 173, 176, 182, 183, 186, 191], "ζ = 1/2": [38, 41, 44, 48, 52, 55, 55, 57, 59, 61, 63, 64, 70, 71, 71, 78, 84, 84, 89, 104, 105, 108, 108, 111, 117, 121, 122, 124, 124, 126, 127, 127, 131, 132, 138, 145, 148, 153, 155, 164, 170, 171, 171, 174, 184, 185, 185, 192]}, "(0, 0, ζ)": {"ζ = 0": [0, 0, 0, 47, 50, 57, 61, 61, 63, 63, 65, 67, 67, 71, 71, 78, 85, 97, 105, 105, 108, 110, 111, 111, 112, 112, 117, 119, 119, 121, 124, 130, 131, 132, 132, 149, 149, 158, 158, 165, 165, 170, 179, 179, 179, 179, 188, 188], "ζ = 1/2*": [21, 21, 30, 33, 54, 59, 59, 62, 63, 63, 65, 67, 67, 71, 71, 78, 86, 98, 102, 102, 105, 107, 109, 109, 110, 110, 116, 119, 119, 121, 130, 131, 137, 139, 139, 146, 147, 155, 155, 158, 159, 168, 178, 178, 185, 185, 188, 188], "ζ = 1": [-13, 37, 37, 47, 52, 52, 57, 61, 61, 65, 67, 69, 69, 71, 71, 77, 85, 100, 100, 100, 102, 104, 104, 105, 114, 114, 115, 118, 118, 121, 125, 138, 141, 143, 143, 145, 146, 147, 147, 159, 160, 166, 176, 176, 188, 188, 189, 189]}}, "density_of_states": {"bin_width_cm-1": 10, "percent_of_modes": [0, 0, 1, 3, 5, 6, 12, 6, 3, 4, 7, 8, 9, 8, 5, 3, 6, 5, 7, 1], "percent_imaginary": "<0.1"}, "mean_frequency_cm-1": null, "zero_point_energy_meV_per_atom": null, "vibrational_entropy_J_per_K_mol_atoms": null, "isochoric_heat_capacity_J_per_K_mol_atoms": null}, "structure": {"cell": {"a": 7.951, "c": 14.966}, "sites": [["Ca", "4c", 0, 0, 0], ["Ca", "16l", 0.1692, 0.6692, 0.1451], ["Ag", "4a", 0, 0, 0.25], ["Ag", "8h", 0.3752, 0.8752, 0]], "relaxed_in": "r²SCAN", "starting_structure": "a measured one from the Crystallography Open Database"}, "ground_state": {"method": "r²SCAN", "program": "our DFT code", "energy_above_hull_meV_per_atom": 0, "magnetic_order": "none"}, "notes_on_the_results": {"notes": ["There are imaginary modes at 1 of the 4 wavevectors that were calculated. The lowest calculated mode is 13i cm⁻¹ at the zone-boundary point q = (0, 0, 1). It has 59% of its kinetic energy on Ca and 41% on Ag. Ca moves furthest. So the crystal, as calculated, would probably distort at 0 K, unless zero-point motion prevents it. Heat can make such a structure stable, which harmonic phonons can't show.", "The sums over the modes don't count as values, since they need every mode to be real. With every imaginary mode taken as a real one of the same size, the sums over the zone give a mean frequency of 110 cm⁻¹, a zero-point energy of 20.5 meV per atom, and at 298 K an entropy of 43.6 and a heat capacity of 24.3 J/(K·mol of atoms)."]}, "run_times": {"this_property": ["Our DFT code, r²SCAN single point, 41 runs: from 16 s (16 atoms, 256 k-points) to 13 min (32 atoms, 300 k-points) on 16 vCPUs, summing to 3.5 h.", "phonopy, phonon spectrum and thermal properties from given force constants (16 atoms): 2 s on 4 vCPUs (AMD EPYC).", "phonopy, phonon density of states from given force constants (16 atoms): 2 s on 4 vCPUs (Intel Xeon).", "phonopy, phonon dispersion from given force constants (16 atoms): 2 s on 4 vCPUs (AMD EPYC).", "Together these used 56 vCPU-hours."]}}